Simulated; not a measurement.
{"subject": "A step of wet etching: the Hf–N bond of HfF₃–NH₂, attacked in water by F⁻, with 3 further water molecules", "context": "The cluster is a free molecule that stands for one site of the oxidised surface of a nitride of Hf, with no lattice to hold it. A metal starts with at most four neighbours here, fewer than it has in many solids, and so may react far more easily than its film. Its levels include its uptake of water, which is taken to be fast, so they aren't like for like with a nonmetal's. It can take up only the case's own few waters, which it shares with any second metal, so it may still have too few. The etchant is met in ammonium fluoride and buffered HF. Clusters and etchants are crossed systematically, so this needn't be a workable etch, and one step's rate isn't a film's etch rate.", "cluster_smiles": "[F][Hf:1]([F])([F])[NH2:2]", "etchant_smiles": "[F-:3]", "numbered_atoms": "1 is the centre, 2 leaves it, and 3 or an atom like it attacks. Protons on N, O, S and halogens are free to move, so the names are of the starting forms.", "total_charge": -1, "method": {"search": "A learned potential (OrbMol-v2), with a correction for the solvent that we fitted to DFT, searched at random for the complexes, intermediates and saddles, with protons passing directly or by way of the other molecules. It kept only paths on which the named etchant breaks the named bond, though a water may bind the centre too, and which leave the cluster's other bonds whole. So an attack by another of the molecules, on another bond or on a capping group may be faster. Most of that search ran on a quicker network that we taught to copy the potential, which then refined the lowest. A second search tried more of the waters on each metal, and other ways of sharing them and their protons, at the minima and saddles of the likelier paths, and a third did so again at those that then seemed to decide the barrier. DFT converged those that seemed clearly lower, and ωB97M-V chose among them. B3LYP-D4 binds each of a metal's ligands about 10 kJ/mol more weakly than ωB97M-V. That, and its liking for H₃O⁺, were then allowed for in choosing those forms, the paths and the side wells. All structures are closed shells, so no path by way of radicals, or of the solid's own electrons and holes, was searched.", "structures_and_vibrations": "B3LYP-D4 in PySCF, in a C-PCM continuum of water with SMD's radii (but at least 2 Å for metals), then converged the lowest candidates, followed each saddle downhill to both its ends by relaxations in short steps, and gave the vibrations, by differences of its forces. Its basis is def2-SVP on H to F, and def2-TZVP on heavier atoms without the main groups' f functions, with diffuse functions on N, chalcogens and halogens. Every structure, vibration and energy here is from DFT or beyond. ", "energies": "Final energies are single points by PySCF, in the def2-TZVPD basis with density fitting, in SMD's continuum of water at 25 °C, with SMD18's radii for Br and I and at least 2 Å for each metal. Elements past Kr have def2's scalar-relativistic core potentials, and there is no other relativity, no spin–orbit coupling and no counterpoise correction. The second continuum is C-PCM, with 1.2 times the van der Waals radii (1.32 Å for H, and at least 2.4 Å for metals) and no surface tensions. The values in a vacuum are on the same structures. There most ions with two or more negative charges don't bind their last electrons, which only the basis holds in. CCSD(T) is a composite estimate of its basis limit in a vacuum, with ωB97M-V's solvation energy added: Hartree–Fock in quadruple zeta, MP2's correlation extrapolated from triple and quadruple zeta (both by PySCF), and Psi4's DLPNO-CCSD(T) less its local MP2 in triple zeta, with its normal cut-offs, but for a tight one on pairs and looser ones on triples. The bases are jun-cc-pV(n+d)Z for H, B to F and Al to Cl, cc-pwCVnZ for the d block, and aug-cc-pwCVnZ less its highest diffuse shell for the heavier p block, with core potentials from Cu on. The d block's outer cores and the heavier p block's d shells are correlated, and other cores are frozen. On 14 small reactions of ours, the local approximation was 0.014 eV (0.6% of their mean size) from canonical CCSD(T) on average, and at most 0.04 eV (3%), and bound every complex a little too weakly.", "charges_and_bond_orders": "Charges, Wiberg's bond orders (both in intrinsic atomic orbitals) and frontier levels are ωB97M-V's in SMD. Atoms are numbered by their lines in that point's own structure, and angles are in degrees.", "free_energies": "A free energy adds to each method's energy the zero-point and thermal terms of a rigid rotor and harmonic oscillator, with Grimme's free-rotor entropy for soft modes, at 1 mol/L. Each state is the lowest arrangement that was found for it, with no symmetry number or entropy of conformers, so values are for one bond. Changes of conformer and of hydrogen bonds, the moves of protons away from an intermediate's centre or within the reactants' and products' complexes, and a metal's uptake of water are all taken to be fast.", "barriers_and_rates": "The barrier is the largest rise in free energy along the path, from the separate reactants, their complex, or any intermediate that is reached before that rise's top. B3LYP-D4, with estimated thermal terms, judges which minima off the path are so reached. But where such a minimum seemed deep enough to raise the barrier, and its way in lay within about 30 kJ/mol of that top, ωB97M-V at 25 °C settles it for all methods. Every method's barrier is along the path that is lowest by ωB97M-V, which needn't be its own lowest. Rates are Eyring's, with no tunnelling or recrossing. The continuum is that of pure water at 25 °C at every temperature, which is a rough stand-in for a hot or concentrated bath, and its own entropy is counted in the energy. Bringing molecules together costs a gas's entropy here, so a barrier from the separate reactants probably grows too fast with temperature, by roughly 15 kJ/mol in 100 K, and these rates give no reliable activation energy."}, "known_errors": "These calculations missed their check against measurements, in every method. On 31 measured rates of molecules in water, ωB97M-V's barriers are 13 kJ/mol (17%) off on average, which is over a hundredfold in rate. It orders 49 of 53 clearly different pairs of molecules' rates rightly, but its differences are about as far off as the measured ones are large. Against 19 etch rates of Si, Ge and their compounds, each taken as one site's barrier, it's 27 kJ/mol (30%) off, and orders only 16 of 21 clear pairs rightly, so it doesn't predict selectivities. Its 22 activation energies are 30 kJ/mol (51%) too low on average. No molecule tested an oxidation, fluoride's attack on Si, or any bond of Si or Ge but Si–O, and nothing tested HfO₂, ZrO₂, a low-k film or any III–V compound but AlN. For metals, ωB97M-V's barriers are 15 kJ/mol (29%) too low on average for eight exchanges on dissolved Al and Ga. Against nine etch rates of metals' oxides they are 44 (54%) too low, and order only 8 of 14 clear pairs rightly. In our own tests, three new searches in place of the one, with an earlier and less thorough way of following them up, moved 102 barriers by 4 kJ/mol (6%) on average, 13 of them by over 10, and by at most 26. Converging and vibrating the structures again in a triple-zeta basis on every atom moved 21 smaller cases' barriers by 1.2 kJ/mol (1.4%) on average, and by at most 4. The forces leave out the grid's response. Adding it, on a finer grid, moved 34 structures' free energies by 0.3 kJ/mol on average (0.4% of a typical barrier), and by at most 3.", "separate_reactants": {"about": "The zero of every level is the cluster alone at 1 mol/L, and the etchant together with its waters at 1 mol/L, each in the continuum. Its metal has taken up no more water there, so the other levels include any that it then binds.", "cluster": {"centre": "Hf2", "centre's_charge": 2.04, "centre's_neighbours": [{"atoms": "Hf2–N1", "group": "NH₂, which leaves", "length_ang": 2.023, "bond_order": 1.01, "charge": -1.0, "hydrogen_bonds_accepted": 0}, {"atoms": "Hf2–F3", "group": "F", "length_ang": 1.959, "bond_order": 0.73, "charge": -0.57, "hydrogen_bonds_accepted": 0, "angle_from_the_leaving_atom": 108}, {"atoms": "Hf2–F4", "group": "F", "length_ang": 1.95, "bond_order": 0.76, "charge": -0.55, "hydrogen_bonds_accepted": 0, "angle_from_the_leaving_atom": 107}, {"atoms": "Hf2–F5", "group": "F", "length_ang": 1.953, "bond_order": 0.75, "charge": -0.56, "hydrogen_bonds_accepted": 0, "angle_from_the_leaving_atom": 106}], "highest_filled_eV": -9.824, "lowest_empty_eV": 0.682}, "etchant_with_its_waters": {"molecules": "F⁻ + 3 H₂O", "highest_filled_eV": -11.043, "imaginary_modes_counted_as_real_per_cm": ["44i"]}}, "mechanism": "binding first: the metal takes a new group, beside its waters or in place of one, and the bond breaks afterwards", "lowest_path_found": [{"point": "the reactants' complex", "molecules": "HfH₆NO₂F₃ + F⁻ + H₂O", "free_energy_at_25_C_kJ_per_mol": {"ωB97M-V": -149.5, "PBE0-D3(BJ)": -135.8, "r²SCAN-D4": -151.1, "LC-ωPBE-D3(BJ)": -147.8, "CCSD(T)": -147.1, "ωB97M-V in C-PCM": -192.4}, "energy_without_thermal_terms_by_ωB97M-V_kJ_per_mol": -220.4, "centre": "Hf2", "centre's_charge": 1.83, "centre's_neighbours": [{"atoms": "Hf2–N5", "group": "NH₃, which leaves", "length_ang": 2.405, "bond_order": 0.32, "charge": -0.81, "hydrogen_bonds_accepted": 0}, {"atoms": "Hf2–F1", "group": "F", "length_ang": 1.999, "bond_order": 0.66, "charge": -0.59, "hydrogen_bonds_accepted": 0, "angle_from_the_leaving_atom": 82}, {"atoms": "Hf2–F3", "group": "F", "length_ang": 2.008, "bond_order": 0.64, "charge": -0.61, "hydrogen_bonds_accepted": 0, "angle_from_the_leaving_atom": 83}, {"atoms": "Hf2–F4", "group": "F", "length_ang": 2.004, "bond_order": 0.64, "charge": -0.6, "hydrogen_bonds_accepted": 0, "angle_from_the_leaving_atom": 85}, {"atoms": "Hf2–O7", "group": "OH₂", "length_ang": 2.187, "bond_order": 0.44, "charge": -0.77, "hydrogen_bonds_accepted": 0, "angle_from_the_leaving_atom": 84}, {"atoms": "Hf2–O8", "group": "OH", "length_ang": 2.025, "bond_order": 0.79, "charge": -0.84, "hydrogen_bonds_accepted": 1, "angle_from_the_leaving_atom": 180}]}, {"point": "saddle 1", "what": "Between the two ends of its descents, Hf2–F6 forms.", "unstable_mode_per_cm": "128i", "that_mode_mostly_changes": ["Hf2–F6"], "free_energy_at_25_C_kJ_per_mol": {"ωB97M-V": -115.7, "PBE0-D3(BJ)": -97.3, "r²SCAN-D4": -117.7, "LC-ωPBE-D3(BJ)": -108.5, "CCSD(T)": -110.4, "ωB97M-V in C-PCM": -158.2}, "energy_without_thermal_terms_by_ωB97M-V_kJ_per_mol": -203.0, "centre": "Hf2", "centre's_charge": 1.81, "centre's_neighbours": [{"atoms": "Hf2–N5", "group": "NH₃, which leaves", "length_ang": 2.367, "bond_order": 0.35, "charge": -0.8, "hydrogen_bonds_accepted": 0}, {"atoms": "Hf2–F1", "group": "F", "length_ang": 2.016, "bond_order": 0.61, "charge": -0.62, "hydrogen_bonds_accepted": 0, "angle_from_the_leaving_atom": 81}, {"atoms": "Hf2–F3", "group": "F", "length_ang": 2.003, "bond_order": 0.67, "charge": -0.59, "hydrogen_bonds_accepted": 0, "angle_from_the_leaving_atom": 79}, {"atoms": "Hf2–F4", "group": "F", "length_ang": 2.013, "bond_order": 0.65, "charge": -0.6, "hydrogen_bonds_accepted": 0, "angle_from_the_leaving_atom": 162}, {"atoms": "Hf2–F6", "group": "F", "length_ang": 2.848, "bond_order": 0.11, "charge": -0.71, "hydrogen_bonds_accepted": 2, "angle_from_the_leaving_atom": 64}, {"atoms": "Hf2–O7", "group": "OH₂", "length_ang": 2.321, "bond_order": 0.31, "charge": -0.75, "hydrogen_bonds_accepted": 0, "angle_from_the_leaving_atom": 119}, {"atoms": "Hf2–O8", "group": "OH", "length_ang": 2.004, "bond_order": 0.83, "charge": -0.9, "hydrogen_bonds_accepted": 0, "angle_from_the_leaving_atom": 86}]}, {"point": "intermediate 1", "what": "an intermediate with the bond whole, and a new group other than water on the metal", "molecules": "HfH₄NOF₄⁻ + 2 H₂O", "free_energy_at_25_C_kJ_per_mol": {"ωB97M-V": -187.4, "PBE0-D3(BJ)": -169.5, "r²SCAN-D4": -184.7, "LC-ωPBE-D3(BJ)": -182.2, "CCSD(T)": -189.8, "ωB97M-V in C-PCM": -231.5}, "energy_without_thermal_terms_by_ωB97M-V_kJ_per_mol": -263.5, "centre": "Hf2", "centre's_charge": 1.83, "centre's_neighbours": [{"atoms": "Hf2–N5", "group": "NH₃, which leaves", "length_ang": 2.401, "bond_order": 0.32, "charge": -0.81, "hydrogen_bonds_accepted": 0}, {"atoms": "Hf2–F1", "group": "F", "length_ang": 2.016, "bond_order": 0.62, "charge": -0.62, "hydrogen_bonds_accepted": 0, "angle_from_the_leaving_atom": 84}, {"atoms": "Hf2–F3", "group": "F", "length_ang": 2.014, "bond_order": 0.62, "charge": -0.62, "hydrogen_bonds_accepted": 0, "angle_from_the_leaving_atom": 86}, {"atoms": "Hf2–F4", "group": "F", "length_ang": 2.041, "bond_order": 0.56, "charge": -0.61, "hydrogen_bonds_accepted": 1, "angle_from_the_leaving_atom": 83}, {"atoms": "Hf2–F6", "group": "F", "length_ang": 2.015, "bond_order": 0.62, "charge": -0.62, "hydrogen_bonds_accepted": 0, "angle_from_the_leaving_atom": 83}, {"atoms": "Hf2–O9", "group": "OH", "length_ang": 2.041, "bond_order": 0.74, "charge": -0.85, "hydrogen_bonds_accepted": 1, "angle_from_the_leaving_atom": 180}], "imaginary_modes_counted_as_real_per_cm": ["50i"]}, {"point": "saddle 2", "what": "Between the two ends of its descents, Hf2–N5 breaks.", "unstable_mode_per_cm": "126i", "that_mode_mostly_changes": ["Hf2–N5"], "free_energy_at_25_C_kJ_per_mol": {"ωB97M-V": -138.5, "PBE0-D3(BJ)": -113.5, "r²SCAN-D4": -135.6, "LC-ωPBE-D3(BJ)": -125.6, "CCSD(T)": -135.5, "ωB97M-V in C-PCM": -181.4}, "energy_without_thermal_terms_by_ωB97M-V_kJ_per_mol": -217.9, "centre": "Hf2", "centre's_charge": 1.82, "centre's_neighbours": [{"atoms": "Hf2–N5", "group": "NH₃, which leaves", "length_ang": 3.061, "bond_order": 0.12, "charge": -0.84, "hydrogen_bonds_accepted": 0}, {"atoms": "Hf2–F1", "group": "F", "length_ang": 2.012, "bond_order": 0.62, "charge": -0.62, "hydrogen_bonds_accepted": 0, "angle_from_the_leaving_atom": 67}, {"atoms": "Hf2–F3", "group": "F", "length_ang": 2.027, "bond_order": 0.6, "charge": -0.63, "hydrogen_bonds_accepted": 0, "angle_from_the_leaving_atom": 136}, {"atoms": "Hf2–F4", "group": "F", "length_ang": 2.067, "bond_order": 0.53, "charge": -0.61, "hydrogen_bonds_accepted": 1, "angle_from_the_leaving_atom": 130}, {"atoms": "Hf2–F6", "group": "F", "length_ang": 2.017, "bond_order": 0.6, "charge": -0.62, "hydrogen_bonds_accepted": 0, "angle_from_the_leaving_atom": 66}, {"atoms": "Hf2–O7", "group": "OH", "length_ang": 2.029, "bond_order": 0.79, "charge": -0.9, "hydrogen_bonds_accepted": 0, "angle_from_the_leaving_atom": 68}, {"atoms": "Hf2–O8", "group": "OH₂", "length_ang": 2.426, "bond_order": 0.26, "charge": -0.73, "hydrogen_bonds_accepted": 0, "angle_from_the_leaving_atom": 126}]}, {"point": "the products' complex", "molecules": "HfH₂O₂F₄²⁻ + NH₄⁺ + H₂O", "free_energy_at_25_C_kJ_per_mol": {"ωB97M-V": -181.2, "PBE0-D3(BJ)": -165.7, "r²SCAN-D4": -183.8, "LC-ωPBE-D3(BJ)": -178.2, "CCSD(T)": -178.2, "ωB97M-V in C-PCM": -229.0}, "energy_without_thermal_terms_by_ωB97M-V_kJ_per_mol": -262.6, "centre": "Hf2", "centre's_charge": 1.8, "centre's_neighbours": [{"atoms": "Hf2–N5", "group": "NH₄, which leaves", "length_ang": 3.951, "bond_order": 0, "charge": -0.63, "hydrogen_bonds_accepted": 0}, {"atoms": "Hf2–F1", "group": "F", "length_ang": 2.034, "bond_order": 0.59, "charge": -0.64, "hydrogen_bonds_accepted": 0}, {"atoms": "Hf2–F3", "group": "F", "length_ang": 2.045, "bond_order": 0.58, "charge": -0.64, "hydrogen_bonds_accepted": 0}, {"atoms": "Hf2–F4", "group": "F", "length_ang": 2.044, "bond_order": 0.58, "charge": -0.64, "hydrogen_bonds_accepted": 0}, {"atoms": "Hf2–F6", "group": "F", "length_ang": 2.034, "bond_order": 0.59, "charge": -0.64, "hydrogen_bonds_accepted": 0}, {"atoms": "Hf2–O7", "group": "OH", "length_ang": 2.1, "bond_order": 0.61, "charge": -0.9, "hydrogen_bonds_accepted": 1}, {"atoms": "Hf2–O8", "group": "OH", "length_ang": 2.105, "bond_order": 0.6, "charge": -0.91, "hydrogen_bonds_accepted": 1}]}], "barrier": {"at_25_C_kJ_per_mol": {"ωB97M-V": 48.9, "PBE0-D3(BJ)": 56.0, "r²SCAN-D4": 49.1, "LC-ωPBE-D3(BJ)": 56.6, "CCSD(T)": 54.3, "ωB97M-V in C-PCM": 50.1}, "range_over_the_methods_kJ_per_mol": 7.7, "that_range_as_percent_of_ωB97M-V's_barrier": 16, "by_ωB97M-V_it_runs": "from intermediate 1 to saddle 2", "its_parts_by_ωB97M-V_kJ_per_mol": {"energy_in_a_vacuum": 59.2, "the_continuum": -13.6, "zero_point_energy": -0.4, "thermal_enthalpy": -2.0, "minus_T_times_entropy": 5.6}, "the_same_rise_by_the_structures'_B3LYP-D4_kJ_per_mol": 58.8}, "rates": [{"celsius": 25, "barrier_by_ωB97M-V_kJ_per_mol": 48.9, "log10_of_the_rate_per_second_with_1_mol_per_L_of_etchant": {"ωB97M-V": 4.2, "PBE0-D3(BJ)": 3.0, "r²SCAN-D4": 4.2, "LC-ωPBE-D3(BJ)": 2.9, "CCSD(T)": 3.3, "ωB97M-V in C-PCM": 4.0}}, {"celsius": 80, "barrier_by_ωB97M-V_kJ_per_mol": 49.5, "log10_of_the_rate_per_second_with_1_mol_per_L_of_etchant": {"ωB97M-V": 5.5, "PBE0-D3(BJ)": 4.5, "r²SCAN-D4": 5.5, "LC-ωPBE-D3(BJ)": 4.4, "CCSD(T)": 4.7, "ωB97M-V in C-PCM": 5.4}}], "net_reaction": {"about": "That bond's reaction with the neutral reagent, between separate molecules in the continuum with no explicit water, each at 1 mol/L but for water, which is pure. Against eight measured equilibria, ωB97M-V's net reactions are 28 kJ/mol (109%) too favourable for the four in which HF replaces a borate's OH, and 6 (47%) off on average for the rest. Against the NBS tables (Wagman et al., J. Phys. Chem. Ref. Data 11, Suppl. 2, 1982), ωB97M-V in SMD hydrates a lone HF 14 kJ/mol (43%) too weakly, and a water 4 kJ/mol (16%) too strongly, which by itself makes the side with HF too high.", "smiles": "F + [NH2][Hf]([F])([F])[F] >> N + [F][Hf]([F])([F])[F]", "free_energy_at_25_C_kJ_per_mol": {"ωB97M-V": -113.7, "PBE0-D3(BJ)": -109.7, "r²SCAN-D4": -117.9, "LC-ωPBE-D3(BJ)": -116.7, "CCSD(T)": -114.9, "ωB97M-V in C-PCM": -102.1}, "energy_without_thermal_terms_by_ωB97M-V_kJ_per_mol": -117.7}, "starts_in_the_search": 11139, "series": ["MF₃–NH₂, in which what changes is the element M", "HfF₃–NH₂ with each etchant"], "structures_ang": {"the separate cluster": ["N -0.289 0.734 0.953", "Hf 0.154 -0.450 -0.626", "F 2.086 -0.776 -0.618", "F -0.419 0.489 -2.238", "F -0.733 -2.159 -0.303", "H -0.508 1.731 0.903", "H -0.292 0.431 1.929"], "the reactants' complex": ["F -1.136 1.400 -2.294", "Hf -0.279 0.634 -0.658", "F 0.758 2.309 -0.268", "F -0.826 -1.246 -1.087", "N 1.532 0.230 -2.188", "F 0.347 -2.114 2.173", "O 1.050 -0.321 0.793", "O -1.809 0.980 0.622", "O -2.170 -1.206 2.354", "H 1.787 1.070 -2.714", "H 2.385 -0.087 -1.716", "H 1.706 0.209 1.269", "H 0.742 -1.165 1.441", "H 1.302 -0.488 -2.882", "H -2.027 1.813 1.063", "H -2.100 -0.424 1.761", "H -1.263 -1.593 2.331"], "saddle 1": ["F -1.420 1.558 -1.463", "Hf 0.416 0.909 -0.942", "F 1.154 0.583 -2.775", "F 1.401 2.656 -1.112", "N -0.592 -1.165 -1.474", "F -1.249 -0.221 1.074", "O -0.117 1.932 1.072", "O 1.721 -0.169 0.132", "O 0.478 -1.858 2.082", "H 0.074 -1.930 -1.602", "H -1.190 -1.404 -0.677", "H -0.656 2.736 1.013", "H -0.727 1.174 1.353", "H -1.182 -1.138 -2.310", "H 1.507 -0.797 0.849", "H 0.630 -1.621 3.009", "H -0.249 -1.247 1.770"], "intermediate 1": ["F -1.605 1.953 1.054", "Hf -0.077 0.668 0.775", "F 1.284 -0.816 0.763", "F -1.381 -0.613 -0.133", "N -0.916 -0.362 2.776", "F 1.045 1.701 2.091", "O 1.464 -0.091 -2.938", "O -0.542 -1.977 -2.382", "O 0.641 1.530 -0.930", "H -1.746 -0.938 2.607", "H -0.224 -0.974 3.217", "H -1.182 0.330 3.482", "H 2.351 -0.404 -2.704", "H 0.195 -1.378 -2.636", "H -0.902 -1.557 -1.574", "H 1.208 0.528 -2.203", "H 0.387 2.401 -1.265"], "saddle 2": ["F 1.436 1.500 0.691", "Hf 0.308 0.301 -0.466", "F 1.980 0.010 -1.574", "F -0.363 -1.426 -1.382", "N -1.252 2.708 0.600", "F -1.047 -0.180 0.948", "O -0.491 1.405 -1.969", "O 1.496 -1.333 0.876", "O 0.248 -3.602 0.038", "H -2.273 2.708 0.531", "H -0.945 3.664 0.403", "H -1.031 2.160 -1.695", "H 2.443 -1.380 0.672", "H -1.029 2.528 1.581", "H 1.144 -2.246 0.721", "H -0.489 -3.885 0.601", "H -0.136 -2.933 -0.575"], "the products' complex": ["F -1.468 0.881 -0.824", "Hf -0.370 -0.582 -1.711", "F -2.096 -1.351 -2.493", "F -0.163 0.494 -3.436", "N -0.663 0.066 2.176", "F 0.644 -2.145 -2.529", "O -0.579 -1.644 0.088", "O 1.416 0.302 -1.030", "O 1.410 1.710 1.211", "H -1.577 0.529 2.212", "H -0.464 -0.353 3.089", "H -0.118 -2.480 0.247", "H 2.050 0.658 -1.667", "H 0.077 0.766 1.933", "H -0.664 -0.679 1.411", "H 1.438 1.219 0.334", "H 1.126 2.609 0.989"]}, "run_times": ["search by a learned potential (OrbMol-v2) plus a model of solvation, 5 runs (10 to 17 atoms): 97 to 1,215 s each on 16 vCPUs (AMD EPYC, Intel Xeon).", "convergence of saddles, with the descents to their ends, by B3LYP-D4 in C-PCM water, in PySCF, 2 runs (17 atoms): 368 to 388 s each on 8 vCPUs (AMD EPYC).", "relaxation of the lowest candidates by B3LYP-D4 in C-PCM water, in PySCF, 4 runs (17 atoms): 45 to 390 s each on 8 vCPUs (AMD EPYC).", "vibrations by B3LYP-D4 in C-PCM water, in PySCF, 5 runs (17 atoms): 222 to 321 s each on 16 vCPUs (AMD EPYC).", "def2-TZVPD single points in PySCF, in four functionals in SMD water, and in ωB97M-V also in C-PCM and a vacuum, 10 runs (2 to 17 atoms): 11 to 527 s each on 4 vCPUs (AMD EPYC, Intel Xeon).", "search by a learned potential (OrbMol-v2) plus a model of solvation, 4 runs (2 to 7 atoms): 11 to 141 s each on 4 vCPUs (AMD EPYC).", "relaxation of the lowest candidates by B3LYP-D4 in C-PCM water, in PySCF, 5 runs (2 to 10 atoms): 12 to 149 s each on 4 vCPUs (AMD EPYC, Intel Xeon).", "vibrations by B3LYP-D4 in C-PCM water, in PySCF, 5 runs (2 to 10 atoms): 7 to 86 s each on 4 vCPUs (AMD EPYC, Intel Xeon)."]}